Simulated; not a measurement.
{"formula": "Sc6FeRu5", "space_group": "Immm", "property": "relaxed structure and formation energy", "method": {"name": "r²SCAN", "program": "dft", "known_error": "On magnetic metals in our tests, it missed measured formation enthalpies by 0.08 eV per atom and volumes by 2% on average. Its competing phases and elements may have used any of our builds. Put on one zero, their energies agreed within 0.13 meV per atom in nine of ten, but about one magnetic run in fifty ended in another state."}, "notes": ["A learned potential took the relaxation's first steps, and DFT finished it. No distortion of lower symmetry was looked for, except any that an order of spins or orbitals brings, so the crystal may be unstable against one.", "The hull is built from a list of measured and predicted phases of these elements, in the same method. Most of those were relaxed by a learned potential and then loosely by DFT, which in a few left the potential's cell as it was.", "In our tests the cohesive energies of 22 transition metals missed by 0.4 eV per atom on average, and a compound carries its elements' errors in proportion.", "The states at the Fermi level are averaged over about 0.1 eV.", "A label such as Sc1 counts that element's sites, in the structure's order.", "The formation energy is relative to hcp Sc (ferromagnetic in r²SCAN, unlike the real metal; the moments lower that metal by about 40 meV per Sc atom), ferromagnetic bcc Fe and hcp Ru.", "Our list of phases has no other structure of this formula, so none was compared.", "r²SCAN puts the magnetic metals Cr, Fe and Co too low in energy beside many of their compounds, so one that has been made can seem unstable, most of all where that element is among its competing phases. In our tests, the formation energies of CoSb, Co₂P, Zr₂Co, HfCo₂, FeGe, FeSi and Cr₃Si lay about 0.1 to 0.2 eV per atom above measured ones, but those of Pt's alloys with Cr or Fe (CrPt₃, FePt, FePt₃ and Fe₃Pt) lay about as far below.", "r²SCAN can give a metal moments that are too large, or that the real one lacks, and can choose the wrong order."], "structure": {"cell": {"a": 4.488, "b": 6.458, "c": 13.613}, "sites": [["Sc", "4g", 0, 0.26, 0], ["Sc", "8l", 0, 0.245, 0.33], ["Fe", "2b", 0, 0.5, 0.5], ["Ru", "2c", 0.5, 0.5, 0], ["Ru", "4i", 0, 0, 0.1611], ["Ru", "4j", 0.5, 0, 0.3322]], "relaxed_in": "r²SCAN", "before_relaxation": {"source": "a calculated one from the Alexandria database", "space_group": "Immm", "cell": {"a": 4.532, "b": 6.455, "c": 13.629}, "sites": [["Sc", "4g", 0, 0.2562, 0], ["Sc", "8l", 0, 0.2466, 0.3308], ["Fe", "2b", 0, 0.5, 0.5], ["Ru", "2c", 0.5, 0.5, 0], ["Ru", "4i", 0, 0, 0.1613], ["Ru", "4j", 0.5, 0, 0.3326]]}}, "values": {"formation_energy_eV_per_atom": -0.484, "energy_above_hull_meV_per_atom": 33, "cohesive_energy_eV_per_atom": 5.51, "band_gap_eV": 0.0, "states_at_fermi_level_per_eV_per_atom": 0.59, "unenhanced_sommerfeld_coefficient_mJ_per_K2_per_mol_of_atoms": 1.39, "density_g_per_cm3": 6.99, "volume_Å3_per_atom": 16.44, "magnetic_order": "antiferromagnetic", "kind_of_order_is_decided_in_this_method": true, "net_moment_μB_per_formula_unit": 0.0, "dimensions_of_bonding": 3, "is_polar": false, "nearest_neighbours_Å": {"Sc–Ru": 2.73, "Sc–Fe": 2.8}, "neighbours": {"Sc1": "6 Ru (2 at 2.73 and 4 at 2.76 Å), 2 Fe at 2.80 Å and 6 Sc (1 at 3.10, 4 at 3.22 and 1 at 3.36 Å)", "Sc2": "7 Ru (3 at 2.75, 3 at 2.79 and 1 at 2.80 Å), 1 Fe at 2.84 Å and 6 Sc at 3.13 to 3.29 Å", "Fe": "8 Sc (4 at 2.80 and 4 at 2.84 Å) and 6 Ru (4 at 3.14 and 2 at 3.23 Å)", "Ru1": "8 Sc (4 at 2.73 and 4 at 2.80 Å), 4 Ru at 3.20 Å and 2 Fe at 3.23 Å", "Ru2": "8 Sc (2 at 2.76 and 6 at 2.79 Å), 2 Fe at 3.14 Å and 4 Ru at 3.23 Å", "Ru3": "8 Sc (6 at 2.75 and 2 at 2.76 Å) and 6 Ru (2 at 3.20 and 4 at 3.23 Å)"}, "lowest_mixture_of_other_formulas": [{"formula": "Sc5Ru4", "space_group": "I4/mmm", "share_of_atoms": 0.75, "formation_energy_eV_per_atom": -0.565, "structure_is_from": "our own calculations"}, {"formula": "ScRu", "space_group": "Pm-3m", "share_of_atoms": 0.167, "formation_energy_eV_per_atom": -0.559, "structure_is_from": "the Materials Project"}, {"formula": "Fe", "share_of_atoms": 0.083}], "energy_above_that_mixture_meV_per_atom": 33}, "run_times": {"relaxation_and_ground_state": ["The learned potential PET-OMat, first guess at the structure, which DFT may not use (12 atoms): 8 s on 4 vCPUs (AMD EPYC).", "r²SCAN single point, 4 runs (12 atoms): from 10 s (160 k-points, light settings) to 26 s (192 k-points, spin-polarised, light settings) on 4 vCPUs (AMD EPYC), summing to 72 s.", "r²SCAN single point, 9 runs (spin-polarised): from 11 s (12 atoms, 240 k-points, light settings) to 72 s (24 atoms, 240 k-points) on 16 vCPUs (AMD EPYC), summing to 5.7 min.", "r²SCAN relaxation, 2 runs (spin-polarised, 5 steps): 24 s (12 atoms, 192 k-points) and 89 s (24 atoms, 120 k-points) on 16 vCPUs (AMD EPYC).", "r²SCAN single point with band energies (24 atoms, 240 k-points, bands at 138 k-points, spin-polarised): 89 s on 16 vCPUs (AMD EPYC).", "Together these used 2.5 vCPU-hours."]}}